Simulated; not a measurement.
{"formula": "CaCrIrO6", "space_group": "P-31c", "property": "electric field gradients and quadrupole couplings", "method": {"name": "r²SCAN", "program": "dft", "known_error": "These runs use the DFT code's usual PAW data, as the ground state did."}, "notes": ["The gradients are for atoms at rest. Vzz is the tensor's principal value of largest size. A coupling is the size of eQVzz/h, for the isotope's tabulated quadrupole moment Q (Stone, IAEA, INDC(NDS)-0833, 2021).", "Spin–orbit coupling is left out, which can move the gradients at and beside Ir. In our tests it moved some heavy elements' by next to nothing, and Bi's in Bi₂Se₃ by over half.", "The gradient at Ir depends on how its open d shell is filled, which spin–orbit coupling, left out here, can change. In our tests on four salts of Fe with nearly degenerate d orbitals, the splittings were mostly 1.6 to 3 times too large.", "The remaining notes are on the crystal's structure and ground state.", "The magnetic orders were compared without spin–orbit coupling, which is strong on Ir, and can change which is lowest.", "r²SCAN can choose the wrong magnetic order, or give one to a crystal that really has none."], "caution": "Some of these results are doubtful; see the notes after them.", "values": {"sites": {"Ca": {"Vzz_1e21_V_per_m2": -1.1, "asymmetry": 0.42, "isotope": "43Ca", "quadrupole_coupling_size_MHz": 1.09, "highest_NQR_line_MHz": 0.229}, "Cr": {"Vzz_1e21_V_per_m2": 0.73, "asymmetry": 0.65, "isotope": "53Cr", "quadrupole_coupling_size_MHz": 2.65, "highest_NQR_line_MHz": 1.42}, "Ir": {"Vzz_1e21_V_per_m2": 8.36, "asymmetry": 0.85, "Vzz_axis": "at 67° to its shortest bond (to O)", "isotope": "191Ir", "quadrupole_coupling_size_MHz": 165, "highest_NQR_line_MHz": 91.8}, "O": {"Vzz_1e21_V_per_m2": 5.68, "asymmetry": 0.32, "isotope": "17O", "quadrupole_coupling_size_MHz": 3.51, "highest_NQR_line_MHz": 1.03}}}, "structure": {"cell": {"a": 5.068, "c": 9.948}, "sites": [["Ca", "2b", 0, 0, 0], ["Cr", "2c", "1/3", "2/3", 0.25], ["Ir", "2d", "2/3", "1/3", 0.25], ["O", "12i", -0.0054, 0.3683, 0.6457]], "relaxed_in": "r²SCAN", "starting_structure": "a calculated one from the Alexandria database"}, "ground_state": {"method": "r²SCAN", "program": "dft", "energy_above_hull_meV_per_atom": 183, "magnetic_order": "antiferromagnetic"}, "notes_on_the_results": {"notes": ["By Löwdin's projections in the DFT code, Ir's d orbitals hold 6.63 electrons, and dxy + dx²−y² − (dxz + dyz)/2 − dz² is −0.04, with z along the axis of Vzz. These counts move charge from anions to cations, so they compare only between sites with like neighbours, and to about 0.03 electron. A positive imbalance makes Vzz more positive, but uneven p orbitals, which aren't counted, often outweigh it.", "The gradient at Ir is less sure than the known error says.", "The gradients are those of the magnetic state, whose order, uneven filling of the orbitals or slight distortion can give a site a gradient or an asymmetry that the structure's symmetry forbids. Where it makes a site's atoms differ, the largest is given. Vzz runs from +4.10 to +5.68 at O. An NQR line leaves out the hyperfine field of that order, which would split it.", "Where the asymmetry is near 1, Vzz's sign and axis say little.", "The remaining notes are on the crystal's structure and ground state.", "In its magnetic order, a distortion strains the crystal by up to 1.1% and shifts atoms by up to 0.04 Å, which is averaged out in the structure that is given.", "The ground state's band edges weren't searched for again with spin–orbit coupling, so its gap with that may be too wide.", "Without a U, the gap in r²SCAN of a compound with moments on an open d shell can be several times too narrow."]}, "run_times": {"this_property": ["r²SCAN single point with electric field gradients (36 atoms, 90 k-points, spin-polarised): 34 s on 16 vCPUs (Intel Xeon).", "r²SCAN single point (36 atoms, 90 k-points, spin-polarised): 48 s on 16 vCPUs (AMD EPYC).", "Together these used 22 vCPU-minutes."]}}